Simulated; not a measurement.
{"formula": "Cu2MnCr3O8", "space_group": "R-3m", "property": "optical response and colour of a metal", "method": {"name": "r²SCAN+U (U = 3 eV on Cu, 1.7 eV on Mn and 1 eV on Cr)", "program": "dft", "known_error": "In our tests on 21 metals, its reflectance near 633 nm missed the measured one by 4 percentage points in the median, but by 19 to 28 in copper, TiN and AuAl₂, and in an earlier test by 38 in VN."}, "notes": ["The spectrum is that of independent particles, without local fields or spin–orbit coupling. The free electrons' damping isn't calculated, but taken as 0.1 eV. The transitions between bands are smeared by 0.1 eV, and their lifetimes, which would smooth peaks and dips, are left out.", "A reflectance is a flat surface's at normal incidence, and the colour is that of its mirror reflection in daylight. They and ε are means over polarisations. The film is free-standing and has that mean ε, and the sunlight is AM1.5G. The sphere is far smaller than the wavelength, and a value for a range is a mean over photon energy. The dip is the lowest clear local minimum from 390 to 750 nm, and its place is only rough.", "These are the figures of the magnetic order that is given, and can change much with that order. The plasma energy and colour can be far off if the moments are false.", "The lowest plasmon is taken as the first energy at which ε₁ rises through zero with an ε₂ under 2, or under 5 if that zero is sharp. The strongest peak of energy loss can lie far higher. Over 8 eV ε₁ often grazes zero, so the plasmon can be many eV wide, and another zero could have counted. Its energy hasn't been tested against measurement.", "The remaining notes are on the crystal's structure and ground state.", "r²SCAN+U can choose the wrong magnetic order, or give one to a crystal that really has none."], "caution": "The crystal's structure or ground state is in some doubt; see the notes after the results.", "values": {"unscreened_plasma_energy_of_free_electrons_eV": 0.41, "least_unscreened_plasma_energy_over_polarisations_eV": 0.34, "polarisation_of_plasmon_and_onset": "along c", "lowest_plasmon_eV": 9.91, "interband_onset_eV": null, "reflectance_percent": {"450 nm": 18, "550 nm": 17, "633 nm": 20, "650 nm": 21}, "permittivity_at_633_nm": {"ε1": 4.5, "ε2": 3.0}, "dip_in_reflectance": {"wavelength_nm": 500, "reflectance_percent": 15}, "interband_ε2": {"0.5 eV": 2.1, "0.75 eV": 2.6, "1 eV": 3.3, "1.25 eV": 5.5, "1.5 eV": 4.1, "2 eV": 2.8, "3 eV": 1.8, "5 eV": 4.4}, "colour_CIELAB": {"L*": 49, "a*": 5, "b*": 0, "C*": 5}, "sunlight_absorbed_by_an_opaque_piece_percent": 79, "daylight_through_a_10_nm_film_percent": 73, "width_of_hyperbolic_range_eV": 0.0, "absorption_of_a_small_sphere_in_water_um2_per_um3": {"400 to 700 nm": 7.6, "700 to 1350 nm": 5.6}, "mean_interband_ε2_from_800_to_2500_nm": 3.7}, "structure": {"cell": {"a": 5.937, "c": 14.183}, "sites": [["Cu", "6c", 0, 0, 0.3738], ["Mn", "3a", 0, 0, 0], ["Cr", "9d", 0.5, 0, 0.5], ["O", "6c", 0, 0, 0.2365], ["O", "18h", 0.146, 0.854, 0.0852]], "relaxed_in": "r²SCAN+U (U = 3 eV on Cu, 1.7 eV on Mn and 1 eV on Cr)", "starting_structure": "a guess, made by putting other elements into another crystal's structure, and relaxing or resizing it with learned potentials"}, "ground_state": {"method": "r²SCAN+U", "program": "dft", "energy_above_hull_meV_per_atom": 9, "magnetic_order": "ferrimagnetic"}, "notes_on_the_results": {"notes": ["The free electrons' plasma energy is 0.41 eV (0.3 across c and 0.5 along c). The plasmon is given for light polarised along c, where the crystal conducts best. That polarisation's ε₁ first rises through zero at 0.45 eV, but with an ε₂ of 6.2 that is too damped to count as a plasmon. The lowest zero that is sharp, or has little loss, is the plasmon at 9.91 eV.", "Up to 8 eV, the mean ε₂ of the transitions between bands has local peaks of 5.8 at 1.3 eV, 4.4 at 4.3 eV and 6.7 at 6.4 eV. For light polarised along c, the ε₂ of the transitions between bands is already over 1 at 0.3 eV, the lowest energy that is looked at, so no onset is given. A clear window, in which it stays under 1 just above the plasmon, is looked for only where the plasmon lies under 5 eV.", "At 633 nm, depending on the polarisation, it reflects 19% across c and 22% along c, a contrast of 3 points.", "Between 0.5 and 5 eV, a small sphere of it in water absorbs with its most prominent peak at 4.48 eV, where its cross-section for each volume is 25 μm² per μm³ and ε is 4.2 + 4.0i. The sphere's plasmon needs ε₁ near −3.5 and a small ε₂.", "The remaining notes are on the crystal's structure and ground state.", "The Cu ions lie on a symmetry axis and, by a rough count from the net moment, may have their d level partly filled, and no run started from a Jahn–Teller distortion that alternates from ion to ion. So r²SCAN+U could have missed a gap that needs such a distortion, or an order of the orbitals or charges.", "The ground state's Fermi level lies about 0.3 eV below a gap of about 0.4 eV, with 1 hole between them for every 14 atoms.", "The crystal comes out as a metal with its U, which suits insulators: a U favours moments, and an order of charges or orbitals that would open a gap can be missed."]}, "run_times": {"this_property": ["r²SCAN+U single point with independent-particle optics (14 atoms, 676 k-points, 338-point k-mesh for the optics, 146 bands, k·p interpolation between the k-points, spin-polarised): 54 s on 16 vCPUs (AMD EPYC)."]}}